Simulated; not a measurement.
{"formula": "CuInSe2", "space_group": "I-42d", "property": "Seebeck coefficient against doping and temperature", "of": {"carriers": "holes"}, "method": {"name": "Boltzmann equation at a constant relaxation time, on HSE06's bands with spin–orbit coupling, as our own script fitted them to its levels and r²SCAN's", "program": "The DFT code and BoltzTraP2 26.3.1", "known_error": "In our tests on five undoped semimetals at 300 K, it had the wrong sign in two, and missed the measured coefficients by 8 to 79 μV/K, while it gave another, Fe₂VAl, a false gap of about 1 eV. In our tests on 16 doped crystals with gaps under 1 eV in r²SCAN, it missed 66 measured coefficients by 20 μV/K in the median, and nine in ten by under 70."}, "notes": ["BoltzTraP2 interpolated the bands from 139 k-points that symmetry leaves distinct, and misses further points near the edges by about 3 meV.", "Each mass is that of one parabolic band with as many holes and the same conductivity or Seebeck coefficient. Those are of the holes alone, and count the undoped crystal's own among them.", "The values without an axis are for grains of all orientations side by side.", "While one sign of carrier conducts, the coefficient depends on how the relaxation time changes with energy, and not on its length. The second set of values has scattering in proportion to the density of states, which in doped crystals missed measurements by more, nearly always falling short, and sometimes had the wrong sign.", "Doping only moves the Fermi level in the static crystal's bands, which is crude at 10²¹ per cm³. Phonon drag and polarons are left out, and whether the crystal can be so doped or so heated isn't calculated.", "The remaining notes are on the crystal's structure and ground state.", "r²SCAN puts Cu's and Ag's filled d levels too high, so such a compound's gap is typically 0.6 to 1.1 eV too narrow, and can close."], "caution": "Some of these results are doubtful; see the notes after them.", "values": {"seebeck_coefficient_microvolt_per_K": null}, "structure": {"cell": {"a": 5.803, "c": 11.672}, "sites": [["Cu", "4a", 0, 0, 0], ["In", "4b", 0, 0, 0.5], ["Se", "8d", 0.2203, 0.25, 0.125]], "relaxed_in": "r²SCAN", "starting_structure": "a measured one from the Crystallography Open Database"}, "ground_state": {"method": "r²SCAN", "program": "dft", "energy_above_hull_meV_per_atom": 0, "magnetic_order": "none"}, "notes_on_the_results": {"notes": ["The fit to HSE06's levels misses by more than our check allows. So the figures are only a guide, and aren't counted as this crystal's values.", "The bands are r²SCAN's, corrected by a fit to HSE06's own levels at 62 k-points. Near the edges the fit misses a point that is left out of it by about 42 meV, on average.", "The bands have a gap of 0.70 eV, against next to no gap or overlap in r²SCAN with spin–orbit coupling. HSE06 was made self-consistent on a thin k-mesh, which can widen a narrow gap by about 0.05 eV.", "Within 0.3 eV of their top, the valence bands have maxima at Γ (one valley, shared by 2 bands) and at Γ (one valley, 0.21 eV lower). Near the valence band's top the fit misses one of HSE06's own levels by 33 meV, so a valley there may be only the fit's, and the holes' masses and coefficients may be well off.", "If the real crystal has a gap, even HSE06 may leave it too narrow or closed, since the structure was relaxed without one, which can move the bonds that set it.", "The undoped crystal's own electrons and holes change the coefficient by 10 μV/K or more up to 10¹⁸ per cm³ at 900 K, and the second set's often at heavier doping and lower temperature too. Those values hang on the gap, and on giving electrons and holes the same relaxation time.", "The undoped values hang on the gap, and the coefficient above all on the assumption that electrons and holes have the same relaxation time. At 600 K they hold only for a perfect crystal, since a real one's defects can outnumber so few carriers. At 300 K the gap is too wide for the sums to give them.", "The highest power factor is sought among the dopings of 10¹⁷ to 10²¹ per cm³ that give the coefficient the carriers' own sign, and leave the Fermi level within 0.5 eV of the gap. At 300, 600 and 900 K it is still rising at one of those limits. At 300 K its coefficient is under 100 μV/K in size, so the carriers' own conduction of heat would leave a poor thermoelectric."]}, "run_times": {"this_property": ["r²SCAN+SOC single point with band energies, 7 runs (8 atoms, 245 k-points): from 34 s (bands at 27 k-points) to 1.7 min (bands at 87 k-points) on 16 vCPUs, summing to 6.5 min.", "Gaussian-process model of a hybrid's correction to the bands, 5 runs: 1 to 2 s each on 4 vCPUs, summing to 8 s.", "HSE06+SOC single point with band energies, 4 runs (8 atoms, 16 k-points, light settings): from 5.3 min (bands at 13 k-points) to 14 min (bands at 18 k-points) on 16 vCPUs, summing to 37 min.", "BoltzTraP2, band interpolation and Boltzmann transport (8 atoms, 10 bands, 139 irreducible k-points): 8 s on 4 vCPUs (Intel Xeon).", "BoltzTraP2, band interpolation and search for valleys (8 atoms, 10 bands, 139 irreducible k-points): 9 s on 4 vCPUs (Intel Xeon).", "Together these used 12 vCPU-hours."]}}